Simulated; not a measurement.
{"formula": "Ba3Pt4In2Ga2", "space_group": "P-3m1", "property": "electric field gradients and quadrupole couplings", "method": {"name": "r²SCAN", "program": "dft", "known_error": "These runs use's own PAW data, which differ from the ground state's."}, "notes": ["The gradients are for atoms at rest. Vzz is the tensor's principal value of largest size. A coupling is the size of eQVzz/h, for the isotope's tabulated quadrupole moment Q (Stone, IAEA, INDC(NDS)-0833, 2021). A site's number counts its element's sites in the structure's order.", "Spin–orbit coupling is left out, which can move the gradients at and beside Pt and In. In our tests it moved some heavy elements' by next to nothing, and Bi's in Bi₂Se₃ by over half."], "caution": "Some of these results are doubtful; see the notes after them.", "structure": {"cell": {"a": 4.464, "c": 17.099}, "sites": [["Ba", "1a", 0, 0, 0], ["Ba", "2c", 0, 0, 0.2775], ["Pt", "2d", "1/3", "2/3", 0.1364], ["Pt", "2d", "1/3", "2/3", 0.6007], ["In", "2d", "1/3", "2/3", 0.4396], ["Ga", "2d", "1/3", "2/3", 0.8616]], "relaxed_in": "r²SCAN", "starting_structure": "a calculated one from the Alexandria database"}, "values": {"sites": {"Ba1": {"Vzz_1e21_V_per_m2": -13.1, "asymmetry": 0.0, "isotope": "137Ba", "quadrupole_coupling_size_MHz": 74.5, "highest_NQR_line_MHz": 37.2}, "Ba2": {"Vzz_1e21_V_per_m2": -10.0, "asymmetry": 0.0, "isotope": "137Ba", "quadrupole_coupling_size_MHz": 57.3, "highest_NQR_line_MHz": 28.6}, "Pt1": {"Vzz_1e21_V_per_m2": 24.8, "asymmetry": 0.0, "Vzz_axis": "along c"}, "Pt2": {"Vzz_1e21_V_per_m2": 12.6, "asymmetry": 0.0, "Vzz_axis": "along c (towards a neighbouring In)"}, "In": {"Vzz_1e21_V_per_m2": 5.14, "asymmetry": 0.0, "isotope": "115In", "quadrupole_coupling_size_MHz": 96.0, "highest_NQR_line_MHz": 16.0}, "Ga": {"Vzz_1e21_V_per_m2": 13.1, "asymmetry": 0.0, "isotope": "69Ga", "quadrupole_coupling_size_MHz": 54.2, "highest_NQR_line_MHz": 27.1}}}, "ground_state": {"method": "r²SCAN", "program": "dft", "energy_above_hull_meV_per_atom": 116, "magnetic_order": "none"}, "notes_on_the_results": {"notes": ["By Löwdin's projections in the DFT code, Pt1's d orbitals hold 9.09 electrons, and dxy + dx²−y² − (dxz + dyz)/2 − dz² is −0.10, with z along the axis of Vzz; Pt2's d orbitals hold 9.18 electrons, and dxy + dx²−y² − (dxz + dyz)/2 − dz² is +0.01, with z along the axis of Vzz. These counts move charge from anions to cations, so they compare only between sites with like neighbours, and to about 0.03 electron. A positive imbalance makes Vzz more positive, but uneven p orbitals, which aren't counted, often outweigh it.", "The gradient at Pt1 and Pt2 is what is left of large parts that cancel.", "At Ba1, Ba2, In and Ga, a coarser mesh of k-points may change the gradient by up to a quarter, or by 0.04 × 10²¹ V/m² where it is small.", "We haven't compared a gradient at Pt1 and Pt2 with measurement, so the known error doesn't cover it."]}, "run_times": {"this_property": ["r²SCAN single point with electric field gradients (11 atoms, 784 k-points): 48 s on 4 vCPUs (Intel Xeon).", "r²SCAN single point with electric field gradients on a coarser k-mesh as a check (11 atoms, 363 k-points): 26 s on 4 vCPUs (Intel Xeon).", "r²SCAN single point (11 atoms, 363 k-points): 37 s on 4 vCPUs (AMD EPYC).", "Together these used 7.4 vCPU-minutes."]}}